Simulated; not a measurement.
{"formula": "ZrCuZn", "space_group": "Immm", "property": "Bader charges", "method": {"name": "r²SCAN, with Bader's analysis of the density", "program": "our DFT code", "known_error": "In our tests on over 100 crystals, our DFT code's and VASP's mean charges of an element differed by 0.01 e in the median, and by about 0.3 e at most, in perchlorates, where our DFT code's match a calculation with all the electrons."}, "notes": ["A Bader charge is not an oxidation state: in a salt it's usually smaller, and in an alloy it also counts how the atoms share the space.", "Our own script averages the atoms' charges, and gives any maximum of the density on a bond between two like atoms of a non-metal or metalloid to those atoms.", "Electrons between the atoms, as in an electride, count as an atom's unless the density has a maximum there."], "caution": "The crystal's structure or ground state is in some doubt; see the notes after the results.", "structure": {"cell": {"a": 4.376, "b": 5.686, "c": 7.62}, "sites": [["Zr", "4g", 0, 0.2536, 0], ["Cu", "4i", 0, 0, 0.3336], ["Zn", "4j", 0.5, 0, 0.168]], "relaxed_in": "r²SCAN", "starting_structure": "a calculated one from the Alexandria database"}, "values": {"mean_charges_e": {"Zr": 1.23, "Cu": -0.72, "Zn": -0.51}, "mean_basin_volumes_Å3": {"Zr": 15.0, "Cu": 16.2, "Zn": 16.2}}, "ground_state": {"method": "r²SCAN", "program": "our DFT code", "energy_above_hull_meV_per_atom": 49, "magnetic_order": "none"}, "notes_on_the_results": {"notes": ["The remaining notes are on the crystal's structure and ground state.", "Another structure of this formula, one from Alexandria in space group P-62m, lies 45 meV per atom below the crystal."]}, "run_times": {"this_property": ["Our DFT code, r²SCAN single point with Bader charges (6 atoms, 1,152 k-points): 41 s on 4 vCPUs (Intel Xeon)."]}}